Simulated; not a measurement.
{"formula": "TaMo3B2C2", "space_group": "Amm2", "property": "surface energy and work function", "of": {"face": "(1 0 0)", "terminations": ["TaMoBC, with Mo2BC at 1.55 Å beneath it as cut", "Mo2BC, with TaMoBC at 1.55 Å beneath it as cut"]}, "method": {"name": "r²SCAN on a slab", "program": "dft", "known_error": "In our r²SCAN tests, work functions were 0.2 eV too low on average and up to 0.7 (37 faces of 16 crystals), and five elements' mean surface energies within 21% of measurement; compounds' are untested."}, "notes": ["The surface stress is rough: in our test on one face of a metal, it went from 0.8 to 1.9 N/m with the mesh and the thickness.", "The cut breaks 22.0 Mo–Mo (2.90 to 3.09 Å), 14.7 Mo–B (2.30 to 2.32 Å), 14.7 Ta–Mo (2.98 to 3.20 Å), 7.3 Mo–C (2.20 Å), 7.3 Ta–C (2.20 Å), 3.7 B–B (1.85 Å) and 3.7 Ta–Ta (3.09 Å) bonds per nm², for the two new faces together.", "The slab's two sides differ, so its energy and stress are their means, and any pair of numbers is in the order of the terminations.", "The slab is bare and stoichiometric. A learned potential (PET-OMat) chose its cut and starting positions, from which r²SCAN relaxed it, with its middle held. A reconstruction may have been missed, and no other thickness was tried.", "The values leave out spin–orbit coupling."], "structure": {"cell": {"a": 3.093, "b": 3.117, "c": 17.464}, "sites": [["Ta", "2a", 0, 0, 0], ["Mo", "2a", 0, 0, 0.244], ["Mo", "2b", 0.5, 0, 0.3847], ["Mo", "2b", 0.5, 0, 0.6336], ["B", "2a", 0, 0, 0.8452], ["B", "2b", 0.5, 0, 0.7871], ["C", "2a", 0, 0, 0.1256], ["C", "2b", 0.5, 0, 0.5084]], "relaxed_in": "r²SCAN", "starting_structure": "a calculated one from the Materials Project", "slab": {"atoms": 32, "thickness_A": 12.4, "surface_cell": {"a": 3.12, "b": 8.87, "gamma": 79.9}}}, "values": {"mean_surface_energy_J_per_m2": 3.39, "work_function_eV": [4.11, 4.28], "mean_tensile_surface_stress_averaged_over_directions_N_per_m": 1.7, "outer_atoms_move_out_from_slab_middle_A": [{"Ta": -0.11, "Mo": -0.12, "B": -0.07, "C": -0.01}, {"Mo": -0.15, "B": -0.09, "C": 0.11}]}, "ground_state": {"method": "r²SCAN", "program": "dft", "energy_above_hull_meV_per_atom": 34, "magnetic_order": "none"}, "run_times": {"this_property": ["The learned potential PET-OMat, first guess at the structure, which DFT may not use (8 atoms): 8 s on 4 vCPUs (Intel Xeon).", "The learned potential PET-OMat, screening and relaxations of candidate slabs, 3 runs (at most 112 atoms): from 26 s (1 face) to 2.8 min (15 faces) on 16 vCPUs (AMD EPYC), summing to 4.5 min.", "r²SCAN relaxation in a fixed cell, 4 runs (cell with vacuum): from 11 s (16 atoms, 144 k-points, 5 steps) to 68 s (32 atoms, 60 k-points, 6 steps) on 16 vCPUs, summing to 3.4 min.", "r²SCAN single point, 6 runs: from 26 s (8 atoms, 2,646 k-points) to 3.1 min (32 atoms, 126 k-points, cell with vacuum) on 16 vCPUs (Intel Xeon), summing to 6.8 min.", "r²SCAN single point (8 atoms, 2,592 k-points): 89 s on 4 vCPUs (Intel Xeon 6975P-C).", "Together these used 4.0 vCPU-hours.", "These runs were for 4 cuts of its faces together."]}}